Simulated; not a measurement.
{"property": "segregation of a dopant, solute or vacancy to a planar fault", "host": "Hf", "host_structure": "hcp", "fault": "I2 stacking fault on (0 0 0 1)", "guest": "Ir on a site of Hf", "series": ["Guests on sites of Hf at the I2 stacking fault on (0 0 0 1) in hcp Hf"], "definition": "A segregation energy is that of the cell with the guest at a site, less that with it at the reference, 11.4 Å from the fault's middle. A negative one means that the fault binds the guest.", "method": "r²SCAN, with plane waves and PAW, in a fixed periodic cell of 120 sites, in which the faults lie 25 Å apart and the guest 11.1 Å from its images. The learned potential PET-MAD, which knows no charge, relaxed 12 starts, with the guest or its neighbours pushed off each site. r²SCAN relaxed every atom, from each ideal site and from a form off it, keeping each start's symmetry. The plane waves faded out smoothly about a cutoff of 570 eV, with Gaussian smearing of 0.2 eV, and energies are taken to zero width. It was relaxed on 3×3×1 k-points, and its energy is on 6×6×2. The DFT code's search for lower electronic states ran on each final structure, on the coarser mesh, and included magnetic ones. PBEsol and RPBE repeated the main sites as single points on r²SCAN's structures, at 330 and 330 eV. The structures were scaled by 0.989 for PBEsol and 1.012 for RPBE, which brings the pure host to that functional's own volume. There is no spin–orbit coupling, and no vibration or temperature. Neighbours are listed out to 3.81 Å, or to 1.22 times the nearest one's distance if that is more. As the guest left the centre of a far site, it was also pushed that way at each site where it had stayed at the centre, and the opposite way to its move at every site, and relaxed again.", "known_errors": "No segregation energy has been checked directly. The changes that they imply in an intrinsic fault's energy missed their check against four measured alloys of Cu and Ag, with 5 to 10% of solute: all fell, as measured, but the median error was 75% (8 mJ/m²), and the three of Cu fell too far. Wider or longer cells, or denser k-meshes, moved the energies of ten substitutional solutes in nonmagnetic elemental metals by 0.005 eV (5%) on average, and at most by 0.02. Larger cells weren't tried in compounds. A search with three times the starts and no symmetry changed one of 13 cases drawn at random, none of them an interstitial, by over 0.01 eV. That was Ni in TiN, by 0.06, which can leave its site in several directions. A metal's expansion is an estimate, corrected by the finer mesh's stress and a guessed stiffness, and can differ by 0.05 Å from its relaxed structure's.", "doubts": ["Some of these results are doubtful; see the notes after them."], "segregation_energy_on_the_site_nearest_the_fault's_middle_eV": {"r2SCAN": -0.098, "PBEsol": -0.072, "RPBE": -0.098}, "agreement": "The methods agree on the sign. They span 0.026, or 29% of their mean size.", "lowest_site_near_the_fault": {"height_ang": -3.83, "segregation_energy_eV": {"r2SCAN": -0.211, "PBEsol": -0.196, "RPBE": -0.169}}, "sites": [{"height_ang": -1.28, "segregation_energy_eV": {"r2SCAN": -0.098, "PBEsol": -0.072, "RPBE": -0.098}, "r2SCAN": {"without_the_guest": {"stacking": "cubic", "neighbours_ang": "3 Hf at 3.144, 3 Hf at 3.160, 6 Hf at 3.199"}, "neighbours_ang": "1 Hf at 2.671, 1 Hf at 2.679, 1 Hf at 2.804, 1 Hf at 2.873, 1 Hf at 2.885, 1 Hf at 3.256, 1 Hf at 3.285, 1 Hf at 3.477, 1 Hf at 3.484, 1 Hf at 3.538, 1 Hf at 3.773, 1 Hf at 3.788", "move_off_the_site_ang": 0.71, "segregation_on_the_coarser_mesh_eV": -0.052}}, {"height_ang": -3.83, "segregation_energy_eV": {"r2SCAN": -0.211, "PBEsol": -0.196, "RPBE": -0.169}, "r2SCAN": {"without_the_guest": {"stacking": "hexagonal", "neighbours_ang": "3 Hf at 3.137, 3 Hf at 3.144, 6 Hf at 3.199"}, "neighbours_ang": "2 Hf at 2.664, 2 Hf at 2.897, 2 Hf at 3.046, 2 Hf at 3.228, 1 Hf at 3.284, 1 Hf at 3.484", "move_off_the_site_ang": 0.66, "segregation_on_the_coarser_mesh_eV": -0.186}}, {"height_ang": -8.88, "segregation_energy_eV": {"r2SCAN": 0.008}, "r2SCAN": {"without_the_guest": {"stacking": "hexagonal", "neighbours_ang": "3 Hf at 3.123, 3 Hf at 3.130, 6 Hf at 3.199"}, "neighbours_ang": "2 Hf at 2.644, 2 Hf at 2.939, 2 Hf at 2.953, 2 Hf at 3.235, 1 Hf at 3.438, 1 Hf at 3.460", "move_off_the_site_ang": 0.71, "segregation_on_the_coarser_mesh_eV": 0.011}}, {"height_ang": -11.41, "role": "the reference", "stands_at_eV": 0.0, "r2SCAN": {"without_the_guest": {"stacking": "hexagonal", "neighbours_ang": "3 Hf at 3.125, 3 Hf at 3.130, 6 Hf at 3.199"}, "neighbours_ang": "2 Hf at 2.641, 4 Hf at 2.946, 2 Hf at 3.233, 2 Hf at 3.452", "move_off_the_site_ang": 0.71}}], "change_in_the_fault's_energy_for_each_percent_of_those_sites_mJ_per_m2": {"about": "It's an estimate for dilute guests spread at random, with no segregation. One part sums the energies on the 4 atomic planes of Hf nearest the fault, and is uncertain by about 0.6, from the reference alone. The other is from the fault's own stress, as each per cent changes the lattice by −0.118%, taken as alike along all axes.", "r2SCAN": -12.4, "its_parts": {"from_the_sites": -11.2, "from_the_lattice": -1.2}}, "relaxation_volume_at_the_reference_from_the_cell's_pressure_r2SCAN_ang3": -8.0, "clean_fault_r2SCAN": {"energy_mJ_per_m2": 346, "expansion_along_the_normal_ang": 0.1, "volume_for_each_site_ang3": 22.45}, "perfect_crystal_r2SCAN": {"space_group": "P6_3/mmc (194)", "unstrained_cell_to_which_the_indices_refer": {"a_ang": 3.198, "b_ang": 3.198, "c_ang": 5.047, "alpha": 90.0, "beta": 90.0, "gamma": 120.0}, "bulk_modulus_at_fixed_shape_and_sites_GPa": 110}, "structures_r2SCAN": {"about": "The atoms are those nearest the guest, in Å from it, with z along the fault's normal.", "cell_ang": [[9.596, -5.54, 0.0], [0.0, 11.08, 0.0], [-1.599, -0.923, 25.337]], "at_a_height_of_-1.28_ang": ["Ir 0.000 0.000 0.000", "Hf 1.613 -2.127 0.092", "Hf -1.635 -2.121 0.090", "Hf -0.010 -1.114 2.573", "Hf 1.562 -0.140 -2.408", "Hf -1.584 -0.138 -2.407", "Hf 3.183 0.678 0.087", "Hf -3.213 0.679 0.084", "Hf 1.572 1.624 2.642", "Hf -1.590 1.622 2.641", "Hf -0.010 2.541 -2.461", "Hf 1.573 3.428 0.087", "Hf -1.601 3.432 0.084", "Hf -0.010 -2.982 -2.418", "Hf 3.229 -1.192 2.677", "Hf -3.249 -1.192 2.677", "Hf 3.212 2.571 -2.469", "Hf -3.232 2.571 -2.470", "Hf -0.013 -4.867 0.128", "Hf -0.012 0.723 -4.926", "Hf 3.193 -2.977 -2.430", "Hf 1.595 -3.915 2.662", "Hf -1.615 -3.915 2.662", "Hf -3.212 -2.976 -2.429", "Hf -0.010 4.403 2.684", "Hf 4.766 -0.219 -2.434", "Hf 1.585 -0.236 5.151", "Hf -1.608 -0.237 5.150", "Hf 1.588 -2.050 -4.958", "Hf -1.610 -2.048 -4.958"], "at_the_reference": ["Ir 0.000 0.000 0.000", "Hf -2.622 -0.316 -0.002", "Hf -1.040 2.427 -0.003", "Hf 0.641 1.447 -2.483", "Hf -0.934 -1.280 -2.483", "Hf -0.937 -1.282 2.483", "Hf 0.640 1.452 2.484", "Hf 2.231 2.338 -0.003", "Hf -0.910 -3.104 -0.003", "Hf 2.143 -1.237 2.406", "Hf 2.142 -1.239 -2.407", "Hf 3.806 -0.310 -0.005", "Hf 2.170 -3.145 -0.004", "Hf -2.600 1.501 2.521", "Hf -2.601 1.501 -2.520", "Hf 3.831 1.509 2.535", "Hf 3.831 1.510 -2.534", "Hf 0.607 -4.073 2.535", "Hf 0.608 -4.073 -2.535", "Hf -4.209 2.427 -0.004", "Hf 0.636 -0.369 4.964", "Hf 0.636 -0.369 -4.973", "Hf -4.169 -1.271 -2.519", "Hf -0.984 4.246 -2.519", "Hf -0.984 4.247 2.520", "Hf -4.171 -1.272 2.520", "Hf 0.613 5.164 -0.004", "Hf -4.168 -3.116 -0.004", "Hf 2.210 4.239 -2.510", "Hf -2.567 -4.034 2.512"]}, "notes_on_the_results": {"doubts": ["The guest lies 0.71 Å off its site at the reference, and not every direction was tried at each site. "]}, "run_times": ["r²SCAN relaxation of the perfect crystal, in the DFT code (2 atoms): 20 s on 8 vCPUs (AMD EPYC).", "r²SCAN relaxation of a fault, with single points of it and of the perfect crystal, in the DFT code (10 atoms): 717 s on 16 vCPUs (Intel Xeon).", "a search of a guest's sites and forms on the learned potential PET-MAD (120 atoms): 29 s on 16 vCPUs (Intel Xeon).", "r²SCAN runs of the wide cell without a guest, in the DFT code, 2 runs (120 atoms): 710 to 1,050 s each on 16 vCPUs (AMD EPYC 9755, Intel Xeon).", "r²SCAN relaxation and single point of a guest at one site, in the DFT code, 10 runs (120 atoms): 1,924 to 8,384 s each on 32 vCPUs (AMD EPYC, Intel Xeon).", "r²SCAN relaxation and single point of a guest at one site, in the DFT code, 2 runs (120 atoms): 124 to 127 s each on one H100.", "PBEsol search for the perfect crystal's volume, in the DFT code (2 atoms): 12 s on 8 vCPUs (Intel Xeon).", "PBEsol single points on r²SCAN's structures, in the DFT code, 3 runs (120 atoms): 1,367 to 3,352 s each on 16 vCPUs (AMD EPYC 9755, Intel Xeon).", "RPBE search for the perfect crystal's volume, in the DFT code (2 atoms): 15 s on 8 vCPUs (Intel Xeon).", "RPBE single points on r²SCAN's structures, in the DFT code, 3 runs (120 atoms): 1,731 to 2,848 s each on 16 vCPUs (AMD EPYC 9755, Intel Xeon)."]}